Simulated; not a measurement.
{"property": "capture of carriers at a defect's level", "host": "4H-SiC", "formula": "SiC", "space_group": "P6_3mc", "defect": "a vacancy of C next to a vacancy of Si", "symbol": "v_C–v_Si", "level": "(0/-1)", "lies_on": "the hexagonal site of Si and the quasi-cubic site of C", "series": ["Capture at the levels of v_C–v_Si in 4H-SiC", "Capture at the (0/-1) level of v_C in 4H-SiC, alone and with a neighbouring defect", "Capture at the (0/-1) level of v_Si in 4H-SiC, alone and with a neighbouring defect"], "method": "Every value is calculated by DFT, and not measured, in our plane-wave PAW DFT code. Each is under its method's name: the screened hybrid HSE06; DD-r²SCAN, which is r²SCAN with a share of 1/ε∞ = 0.151 of unscreened exact exchange; the middle-range hybrid HISS; or plain r²SCAN, whose gap is too narrow. The cell has 160 sites, on r²SCAN's lattice, with a shifted 2×2×2 k-mesh and smooth cutoffs centred on 390 eV (HSE06, DD-r²SCAN, HISS and r²SCAN). Each charge's start came from a search of many sites, shapes and spins in r²SCAN and HSE06, on an earlier build. HSE06 relaxed those starts. To find two states that a downhill path joins, one charge's structure is then given the other charge and relaxed. Each method relaxed both states at those spins, and followed each along the line through the minima, with closed shells kept unpolarised. Lower electronic states were searched for at both minima's structures, and not at the other points. The points take a looser SCF tolerance than the default, which moved a test's energy by under 0.2 meV. Where the carrier leaves its orbital on the defect, the difference of the two curves is extended as a straight line. Levels have Kumagai and Oba's correction (Phys. Rev. B 89, 195205), and count from that method's own band edges. The ions beyond the cell are added, as a second vibration that a point charge displaces, to the relaxation energies, Huang–Rhys factors, light, barriers and cross-sections. Cross-sections follow Alkauskas, Yan and Van de Walle (Phys. Rev. B 90, 075202), on each method's anharmonic curves. All take HSE06's electron–phonon coupling with the bands within 26 meV of the edge, uncorrected for the cell's charge, and a point charge's Sommerfeld factor at HSE06's harmonic mean mass. That analysis is by our own code. There is no spin–orbit coupling, dispersion term, vibrational entropy or narrowing of the gap by vibrations.", "lab_check": {"result": "This kind missed most of the marks that were set before it was compared with measurements. Only its levels passed. The figures are HSE06's, mostly for Si, Ge and GaN, and no gate oxide or silicon nitride was checked.", "levels": "Passed in HSE06 and DD-r²SCAN, and missed in the other two. 55 of 57 were found, and missed by 0.13 eV on average (10% of the gap), and by up to 0.67. DD-r²SCAN's missed by 0.13, HISS's by 0.18 and r²SCAN's by 0.28. Differences within a host missed by 0.14 eV, which is 90% of their mean size, though those over 0.2 eV had the right sign in 93% of pairs. The only three in oxides (Ga₂O₃ and ZnO) were all about 0.4 eV too shallow (34 to 71% of their depth). HSE06's gaps of GaN and AlN are 8% too narrow, and the other hybrids' 5 to 16% too wide. Oxides' gaps may be further off.", "relaxation_energies": "Missed. 20 were too large by 0.17 eV on average (53% of the measured mean), as an offset and not a factor, and the other hybrids' were larger still. In GaN about 0.07 eV of that comes from how the measured ones are defined. Changes within a host were good to 28%, and those over 0.1 eV had the right sign in 96% of pairs. Ten phonon energies were 37% too low, largely as they leave out the ions beyond the cell.", "light": "Missed. All 16 energies were too low, by 0.45 eV on average (17%; DD-r²SCAN's missed by 12% and HISS's by 11%) and by up to 1.3 in ZnO, though changes over 0.2 eV within a host all had the right sign. Ten widths in GaN were within 11% on average, but their order was unreliable.", "cross_sections": "Missed badly. 30 of 44 got a value. The 16 that release under three times their relaxation energy were off by a median factor of 10, and by up to 10⁵. The other 14 were off by a median factor of about 6,000, and by up to 10¹⁰ or more, nearly all too low, as were all 7 at attractive centres.", "barriers": "Missed. The cross-sections' own had a value for only 11, which missed by 0.02 eV on average, or as much as their size. Of the 16 classical barriers on the curves, 8 were under 0.1 eV, and the rest were 0.12 to 2.3 eV. So a high barrier or a small cross-section here doesn't show that the real capture is slow."}, "known_error": "A random sample, of 69 levels of 25 defects, was repeated in HSE06 in a cell about twice as large, at one k-point. In gaps over 2 eV the levels moved by 0.3% of the gap on average, the relaxation energies by 1.5% of their mean and the barriers by 5% of theirs. In narrower gaps those were 1.3%, 7% and 27%, the last mostly in a few cases. Cross-sections typically moved under twofold, but at worst by over 10⁵ (in Ge). By the later, fuller set of those repeats, about one in nine distances between the minima, and one in seven Huang–Rhys factors, moved by 10% or more. Searching 26 crossings in all coordinates changed their barriers by about 20% of their mean, and lowered 5 by over 0.1 eV. In a small cell, VASP's HSE06 repeated 172 sums of the two relaxation energies to 0.3% of their mean in the wider gaps, and to 0.5% in the narrower. In one more it ended in another electronic state, and was 55% higher. A barrier that rests on an extended curve is rough. Searching 61 defects again, with three times the random moves, found a lower state at 7 of their 183 stable charges (4%).", "definitions": "Q is the mass-weighted distance along the straight line from the higher charge's minimum (x = 0) to the lower's (x = 1). A charge's relaxation energy is its energy at the other's structure above its own minimum. Its phonon energy is from the cell's curvature along Q about that minimum, and its Huang–Rhys factor counts the phonons in its relaxation. A barrier on the curves is the least classical energy at which the two states meet, with the carrier at its band's edge. Tunnelling or a crossing off the line can make a real activation energy far lower, and a repulsive centre's field adds to it. Marcus's is (released − λ)²/4λ, for the mean relaxation energy λ, where the two are within twofold. A capture is inverted if it releases more than the final charge's relaxation energy. Light's energies are vertical ones, between the level and that band's edge. They're given where they lie in the gap and both charges keep the carrier on the defect, and don't show that it glows. A width is at half height, for a Gaussian. It takes one vibration along the line for all those in the cell, and so is narrower than they would give wherever soft and stiff ones both take part. A cross-section is for direct capture by many phonons alone, into one final structure, and is the coefficient over √(3kT/m), with the density-of-states mass. It leaves out capture through excited or hydrogen-like states, other vibrations, Auger capture and light, so a real one can be far larger. The carrier is taken to be in its band, though many oxides trap holes by themselves. A host's atom between the sites, with an empty site beside it, has sometimes just swung aside by about 1 Å, with its bonds whole. A small v is a vacancy.", "notes_with_values_in_HSE06_unless_they_name_another_method": ["Some of these results are doubtful; see the notes after them."], "band_gap_eV": {"HSE06": 3.14, "DD-r²SCAN": 3.5, "HISS": 3.68, "r²SCAN": 2.61}, "level_above_valence_band_eV": {"HSE06": 2.0, "DD-r²SCAN": 2.16, "HISS": 2.34, "r²SCAN": 1.62}, "distance_between_the_minima_u½Å": {"HSE06": 0.87, "DD-r²SCAN": 0.88, "HISS": 0.92, "r²SCAN": 0.82}, "longest_move_of_an_atom_Å": {"HSE06": 0.06, "DD-r²SCAN": 0.06, "HISS": 0.07, "r²SCAN": 0.05}, "part_of_each_relaxation_energy_from_ions_beyond_the_cell_eV": 0.09, "states": [{"charge": 0, "net_spin_μB": 2, "structure_in_HSE06": "A 4-fold site of C is empty. A 4-fold site of Si is empty. The two empty sites are 1.89 Å apart.", "relaxation_energy_eV": {"HSE06": 0.33, "DD-r²SCAN": 0.34, "HISS": 0.38, "r²SCAN": 0.29}, "phonon_energy_meV": {"HSE06": 50, "DD-r²SCAN": 49, "HISS": 48, "r²SCAN": 49}, "Huang_Rhys_factor": {"HSE06": 5.6, "DD-r²SCAN": 5.9, "HISS": 6.8, "r²SCAN": 4.9}}, {"charge": -1, "net_spin_μB": 1, "structure_in_HSE06": "A 4-fold site of C is empty. A 4-fold site of Si is empty. The two empty sites are 1.89 Å apart.", "relaxation_energy_eV": {"HSE06": 0.35, "DD-r²SCAN": 0.37, "HISS": 0.45, "r²SCAN": 0.3}, "phonon_energy_meV": {"HSE06": 55, "DD-r²SCAN": 57, "HISS": 61, "r²SCAN": 53}, "Huang_Rhys_factor": {"HSE06": 5.4, "DD-r²SCAN": 5.7, "HISS": 6.6, "r²SCAN": 4.7}}], "electron_capture": {"reaction": "v_C–v_Si(0) + e⁻ → v_C–v_Si(-1)", "centre": "neutral", "energy_released_eV": {"HSE06": 1.14, "DD-r²SCAN": 1.34, "HISS": 1.34, "r²SCAN": 0.98}, "barrier_rests_on_an_extended_curve_in": "HSE06, DD-r²SCAN, HISS and r²SCAN", "Marcus's_barrier_eV": {"HSE06": 0.47, "DD-r²SCAN": 0.67, "HISS": 0.52, "r²SCAN": 0.4}, "emitted_light_eV": {"HSE06": 0.79, "DD-r²SCAN": 0.97, "HISS": 0.89, "r²SCAN": 0.68}, "its_width_at_0_K_eV": {"HSE06": 0.36, "DD-r²SCAN": 0.39, "HISS": 0.44, "r²SCAN": 0.34}, "absorbed_light_that_frees_the_carrier_eV": {"HSE06": 1.47, "DD-r²SCAN": 1.68, "HISS": 1.72, "r²SCAN": 1.28}, "doubts_on_the_cross_section": "In HSE06 the capture releases over three times its relaxation energy, where one vibration gives far too little, and other routes usually take over.", "direct_multiphonon_cross_section_at_300_K_cm²": {"HSE06": 8e-19, "DD-r²SCAN": 1.3e-19, "HISS": 1.6e-18, "r²SCAN": 1.9e-18}, "its_range_among_the_hybrids_in_decades": 1.1, "in_HSE06": {"coupling_eV_per_u½Å": 0.017, "coupling_taken_at": "v_C–v_Si(-1)", "Sommerfeld_factor_at_300_K": 1.0, "coefficient_at_300_K_cm³_per_s": 1.6e-11, "cross_section_cm²": {"150 K": 6e-19, "450 K": 1.5e-18}, "its_activation_energy_near_300_K_eV": 0.03}}, "hole_capture": {"reaction": "v_C–v_Si(-1) + h⁺ → v_C–v_Si(0)", "centre": "attractive", "energy_released_eV": {"HSE06": 2.0, "DD-r²SCAN": 2.16, "HISS": 2.34, "r²SCAN": 1.62}, "barrier_on_the_curves_eV": {"HSE06": "over 2.5", "DD-r²SCAN": "over 2.5", "HISS": "over 2.5"}, "Marcus's_barrier_eV": {"HSE06": 2.04, "DD-r²SCAN": 2.28, "HISS": 2.24, "r²SCAN": 1.49}, "emitted_light_eV": {"HSE06": 1.67, "DD-r²SCAN": 1.82, "HISS": 1.96, "r²SCAN": 1.33}, "its_width_at_0_K_eV": {"HSE06": 0.36, "DD-r²SCAN": 0.36, "HISS": 0.38, "r²SCAN": 0.34}, "absorbed_light_that_frees_the_carrier_eV": {"HSE06": 2.35, "DD-r²SCAN": 2.54, "HISS": 2.79, "r²SCAN": 1.92}, "doubts_on_the_cross_section": "In HSE06 the capture releases over three times its relaxation energy, where one vibration gives far too little, and other routes usually take over. An attractive centre often captures much faster through its hydrogen-like states.", "direct_multiphonon_cross_section_at_300_K_cm²": {"HSE06": 2.4e-24, "DD-r²SCAN": "under 1e-24", "HISS": "under 1e-24", "r²SCAN": 1.1e-21}, "in_HSE06": {"coupling_eV_per_u½Å": 0.021, "coupling_taken_at": "v_C–v_Si(0)", "Sommerfeld_factor_at_300_K": 13.0, "coefficient_at_300_K_cm³_per_s": 2.2e-17, "cross_section_cm²": {"150 K": 2e-24, "450 K": 6.6e-24}, "its_activation_energy_near_300_K_eV": 0.04}}, "agreement_between_methods": {"the_level_lies": {"in the gap's upper half": "HSE06, DD-r²SCAN, HISS and r²SCAN"}, "the_lower_barrier_on_the_curves_is": {"the electron's": "HSE06, DD-r²SCAN, HISS and r²SCAN"}, "the_electron's_capture_is": {"inverted": "HSE06, DD-r²SCAN, HISS and r²SCAN"}, "the_hole's_capture_is": {"inverted": "HSE06, DD-r²SCAN, HISS and r²SCAN"}, "range_of_λ_among_the_hybrids_as_percent_of_its_mean": 20}, "atoms_in_HSE06": {"orbital_that_takes_the_carrier": "By Löwdin's projections at x = 0.5 and one k-point, which can make like atoms differ, it has 33% on C2 (mostly p) and 32% on C1 (mostly p), and 6% on the half of the atoms that is furthest from the defect.", "bonds_and_near_distances_that_change_most_Å_from_0_to_-1": ["Si4–C2 1.829 → 1.783", "Si5–C1 1.829 → 1.784", "C2–Si7 1.833 → 1.802", "Si6–C1 1.833 → 1.802", "Si8–C1 1.830 → 1.801", "Si9–C2 1.830 → 1.802", "Si2–Si3 3.102 → 3.074", "C2–C1 3.279 → 3.256", "Si1–Si3 3.104 → 3.083"], "shortest_distances_between_a_vacancy's_neighbours_Å": ["Si–Si 3.07 → 3.08 (3.08 in the perfect crystal)", "Si–Si 3.10 → 3.07 (3.08 in the perfect crystal)", "Si–Si 3.10 → 3.08 (3.08 in the perfect crystal)", "C–C 3.28 → 3.26 (3.08 in the perfect crystal)", "C–C 3.29 → 3.30 (3.09 in the perfect crystal)", "C–C 3.29 → 3.30 (3.09 in the perfect crystal)"], "columns": "atom | place at x = 0, in Å from the defect's middle | move to x = 1, in Å | moments at x = 0 and 1, in μB | Bader charges likewise", "nearest_atoms": ["Si1 | -0.80 2.23 0.31 | 0.02 0.00 -0.01 | 0.00 0.00 | 2.26 2.25", "Si2 | -2.34 -0.42 0.30 | 0.02 -0.02 -0.01 | 0.00 0.00 | 2.25 2.23", "Si3 | -0.80 0.46 -2.24 | 0.01 -0.01 0.02 | 0.00 0.00 | 2.33 2.32", "C1 | 0.79 -2.35 -0.35 | -0.03 0.03 0.03 | 0.43 0.06 | -2.42 -2.72", "C2 | 2.43 0.49 -0.35 | -0.04 0.01 0.03 | 0.44 0.06 | -2.41 -2.72", "C3 | 0.78 -0.45 2.34 | -0.01 0.00 0.06 | 0.43 0.53 | -2.42 -2.31", "Si4 | 2.30 2.19 0.32 | 0.01 -0.02 -0.02 | 0.04 0.00 | 2.87 2.87", "Si5 | -0.74 -3.09 0.33 | 0.02 -0.01 -0.02 | 0.04 0.00 | 2.87 2.87", "Si6 | 0.78 -2.21 -2.17 | -0.01 -0.01 0.06 | 0.04 0.01 | 2.88 2.87", "Si7 | 2.31 0.42 -2.18 | 0.00 0.01 0.06 | 0.04 0.01 | 2.88 2.86", "Si8 | 2.31 -3.09 0.32 | -0.05 0.02 -0.02 | 0.03 0.01 | 2.87 2.86", "Si9 | 3.84 -0.46 0.32 | -0.04 0.03 -0.02 | 0.03 0.01 | 2.87 2.86"]}, "curves_in_HSE06": {"columns": "x | Q in u½Å | the cell's energy in eV above its own minimum, of v_C–v_Si(0) | of v_C–v_Si(-1). Brackets mark a point that the curve leaves out, as one charge's electrons are changing their state there or before it, and a dash one that wasn't obtained.", "points": ["-3.42 | -2.98 | 2.602 | –", "-2.55 | -2.22 | 1.413 | –", "-1.68 | -1.46 | 0.603 | –", "-0.78 | -0.68 | 0.130 | (0.526)", "0.00 | 0.00 | 0.000 | 0.260", "0.25 | 0.22 | 0.014 | 0.149", "0.50 | 0.44 | 0.058 | 0.067", "0.75 | 0.65 | 0.134 | 0.017", "1.00 | 0.87 | 0.242 | 0.000", "2.44 | 2.13 | 1.555 | 0.609", "3.17 | 2.76 | 2.682 | 1.406", "3.93 | 3.43 | 4.180 | 2.604"]}, "host_crystal": {"primitive_cell_Å": ["3.0779 0.0000 0.0000", "-1.5390 2.6655 0.0000", "0.0000 0.0000 10.0772"], "supercell_matrix": [[0, 4, 0], [2, -1, -1], [-5, -2, 0]], "nearest_image_Å": 12.3, "means_over_directions_in_r²SCAN": {"optical_permittivity": 6.64, "static_permittivity": 10.0, "mean_longitudinal_optical_phonon_meV": 121}, "masses_of_one_band_and_valley_in_HSE06": {"electron": {"density_of_states": 0.35, "harmonic_mean": 0.34}, "hole": {"density_of_states": 1.6, "harmonic_mean": 0.68}}}, "notes_on_the_results": {"notes_with_values_in_HSE06_unless_they_name_another_method": ["In the search for starts v_C–v_Si(0) had another spin within 0.1 eV, so its spin is undecided.", "This v_C–v_Si(-1) lies 0.02 eV above the lowest that was found at that charge, which lies on the quasi-cubic site of C and the quasi-cubic site of Si. The level between the two charges' lowest states, which needs a change of site, is at 1.98 eV from the valence band's edge."]}, "run_times": ["HSE06 relaxation and search for lower electronic states in our DFT code, 3 runs (158 atoms): 24 to 36 s each on one H100.", "HSE06 in our DFT code: both charges' relaxations, the points of both curves, and the searches for lower electronic states (158 atoms): 195 s on one H100.", "HSE06 relaxation of the perfect supercell, and band edges in the primitive cell, in our DFT code (160 atoms): 12 s on one H200.", "HSE06 electron–phonon couplings with the band edges in our DFT code (158 atoms): 138 s on one H100.", "DD-r²SCAN in our DFT code: both charges' relaxations, the points of both curves, and the searches for lower electronic states (158 atoms): 292 s on one H100.", "DD-r²SCAN relaxation of the perfect supercell, and band edges in the primitive cell, in our DFT code (160 atoms): 15 s on one H100.", "HISS in our DFT code: both charges' relaxations, the points of both curves, and the searches for lower electronic states (158 atoms): 233 s on one H100.", "HISS relaxation of the perfect supercell, and band edges in the primitive cell, in our DFT code (160 atoms): 33 s on one H200.", "r²SCAN in our DFT code: both charges' relaxations, the points of both curves, and the searches for lower electronic states (158 atoms): 1,437 s on 32 vCPUs (Intel Xeon).", "r²SCAN relaxation of the perfect supercell, and band edges in the primitive cell, in our DFT code (160 atoms): 17 s on 32 vCPUs (AMD EPYC)."]}